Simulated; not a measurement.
{"formula": "SnSeS", "space_group": "C2/m", "property": "large polarons", "method": {"name": "r²SCAN+rVV10, by Fröhlich's model and Feynman's solution of it, from the band masses, the Born charges and the vibrations at Γ, with the response to a field in r²SCAN", "program": "dft", "known_error": "In our tests on six simple semiconductors and halides, the electrons' coupling lay within 20% of the value that follows from measurements in five (listed by Devreese, arXiv:cond-mat/0004497) and was half of it in CuCl (whose measured phonon we took from memory), and holes, edges of d or f bands and compounds of Pb, Bi or Po weren't tested."}, "notes": ["Spin–orbit coupling is left out. Where an edge is made of the levels of Sn or Se, other than s levels, it can change that carrier's mass severalfold, and the other values change with the mass.", "Masses are in electron masses, at the polar phonons' energy from each band edge, and α is the Fröhlich coupling. The model leaves out short-range forces, which can trap a carrier whatever its α.", "Here k is in the reciprocal vectors of the cell that is given."], "caution": "Some of these results are doubtful; see the notes after them.", "structure": {"cell": {"a": 12.623, "b": 3.747, "c": 6.472, "beta": 100.68}, "sites": [["Sn", "4i", 0.2507, 0, 0.2469], ["Se", "4i", 0.3785, 0, 0.6308], ["S", "4i", 0.1337, 0, 0.876]], "relaxed_in": "r²SCAN+rVV10", "starting_structure": "a calculated one from the Alexandria database"}, "values": {"electron_frohlich_coupling": null, "electron_polaron_binding_meV": null, "electron_polaron_mass_m_e": null, "hole_frohlich_coupling": 1.27, "hole_polaron_binding_meV": 39, "hole_polaron_mass_m_e": 0.94, "mean_longitudinal_polar_phonon_meV": 31}, "ground_state": {"method": "r²SCAN+rVV10", "program": "dft", "energy_above_hull_meV_per_atom": 9, "magnetic_order": "none"}, "notes_on_the_results": {"notes": ["ε∞ is 7.26 and ε₀ is 13.8, and 1/ε∞ − 1/ε₀, as a mean over directions, is 0.0604. The longitudinal polar modes that screen most lie between 22 and 39 meV.", "Electrons, at the zone-boundary point k = (1, 0, 0): the conductivity mass is 0.36, and α uses ⟨√m⟩² = 0.38. Summed over the polar modes, α is 0.78, and with a mean phonon of 31 meV the length √(ħ/2mω) is 18.2 Å. The polaron is bound by 24.0 meV, and its mass is 0.41. None of these numbers for the electrons counts as a value, since in r²SCAN+rVV10 another valley at the zone-boundary point k = (0.5, 0.5, −0.5), or a flat stretch of the band, lies within 0.05 eV of their edge, and the model leaves that out.", "Holes, at the zone-boundary point k = (1, 0, −0.5): the conductivity mass is 0.63, and α uses ⟨√m⟩² = 1.0. Summed over the polar modes, α is 1.27, and with a mean phonon of 31 meV the length √(ħ/2mω) is 11.1 Å. The polaron is bound by 39.4 meV, and its mass is 0.94. With the band's anisotropy, the coupling is taken to add to the polaron's mass as α = 2.07 would in a round band. By direction and band, the masses run from about 0.24 to 5.7 or more, so one mass stands for them only roughly. Another valley at a point near k = (0, 0.22, 0.5), 0.10 eV further from the gap, is left out.", "With so narrow a calculated gap, ε∞ and a light band's mass can be far off, and the polarons' values with them.", "The remaining notes are on the crystal's structure and ground state.", "At its size, the gap in r²SCAN+rVV10 is typically 20 to 40% too narrow, by our tests, and can be under half the real one."]}, "run_times": {"this_property": ["r²SCAN+rVV10 finite-difference Γ-point phonons with their ground state (6 atoms, 160 k-points): 61 s on 16 vCPUs (Intel Xeon).", "r²SCAN DFPT permittivity and Born charges with their ground state (6 atoms, 160 k-points, further k-points of its own for the field's response): 44 s on 16 vCPUs (Intel Xeon).", "r²SCAN+rVV10 single point with band energies, 8 runs (6 atoms, 160 k-points): from 4 s (bands at 7 k-points) to 23 s (bands at 105 k-points) on 4 vCPUs, summing to 2.1 min.", "Together these used 36 vCPU-minutes."]}}